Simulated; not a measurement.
{"fragment": "CCHCHO", "formula": "C3H2O", "face": "Ru(0001)", "about": "Part of a network of reactions for the thermal atomic layer deposition of Ru on itself. The slab was cut from the crystal at rev-vdW-DF2's lattice (a = 2.711, c = 4.276 Å), and is 6.4 Å thick, with its lowest 50% of atoms held. In rev-vdW-DF2's tests of this slab with Cl, CO and an adatom, a finer k-mesh than the energies' moved an energy of adsorption by up to 0.01 eV (0.5%), a wider cell (where the site was the same) by 0.01 eV (0.6%), and more held layers by 0.07 eV (3.3%), where the percentages are of those energies' mean size.", "method": "Plane-wave PAW DFT. rev-vdW-DF2 made the structures and vibrations, from starts that learned potentials proposed, and r²SCAN+rVV10, optB88-vdW and RPBE are single points on those structures. optB88-vdW is close kin to rev-vdW-DF2, so their agreement shows little, and RPBE has no dispersion, so it binds large fragments too weakly. A star marks what is adsorbed. Each fragment is alone in its cell on a clean face, where a film that grows is crowded and rough. Energies are electronic, with no zero-point energy unless they say so. The slab is Ru64, with its lowest 32 atoms held, in a cell of 1.02 nm² by 22.5 Å, with a dipole correction. Its k-mesh is 2×2 shifted for structures and 3×3 shifted for energies, which are extrapolated from a Gaussian smearing of 0.2 eV. Each energy had a search for lower electronic states. rev-vdW-DF2's also tested for a magnet, and the other methods have spin only where it found one. Free molecules and solids were relaxed in rev-vdW-DF2 too, in cells and meshes of their own, and each method has one cutoff for them and the slab. Atoms count as bonded within 1.22 times the sum of their covalent radii plus 0.1 Å, and hollows of different stacking aren't told apart. Wavenumbers are with the slab held still, so by the reduced mass the stretch of a bond to one of its atoms is too low, by up to about half where that atom is much the lighter.", "search": "The learned potential PET-MAD relaxed 112 starts, which were made by docking it at random sites. It then tried 64 changes to the lowest. Another learned potential relaxed 144 more starts. DFT relaxed 5 of the proposed structures.", "known_errors": ["Against 9 binding energies of H, O and small molecules on Ru, Rh and Ir, derived from measurements, the mean absolute error was 0.33 eV (29% of the mean size) in rev-vdW-DF2, 0.49 (43%) in r²SCAN+rVV10, 0.33 (29%) in optB88-vdW and 0.29 (25%) in RPBE. In rev-vdW-DF2, all of them were too strong. RPBE's error is mostly that of NH₃ and two alkanes, which it binds too weakly or not at all. In rev-vdW-DF2, 7 differences between them of over 0.2 eV (0.61 on average) were 25% off, and 100% had the right sign. So rev-vdW-DF2 missed our pass mark (0.2 eV and 25%, with differences under 50% off and 85% right in sign). Trends between faces are barely tested. No measured case had a halogen, a precursor or a large ligand, or was on Mo or a compound.", "A random 75 early fragments were searched again, about three times as hard and from another seed. In rev-vdW-DF2 that found a state over 0.1 eV lower (3% of a mean formation energy) in 6 of them, by at most 0.8 eV. The larger ones among them had had about 50 to 65 starts on PET-MAD, where later ones have 112."], "formation_energy_eV": {"reaction": "3 CH4(g) + H2O(g) → CCHCHO* + 6 H2(g)", "rev-vdW-DF2": 2.66, "r²SCAN+rVV10": 2.95, "optB88-vdW": 2.65, "RPBE": 4.0, "range": "1.35 eV, 44% of their mean size (0.30 eV without RPBE)", "signs": "agree"}, "in_rev-vdW-DF2": {"bonded": "C to 3 Ru; C to 1 Ru; O to 1 Ru", "bonds_to_the_slab_Å": {"C1–Ru(s)": [1.99, 2.01, 2.06], "C2–Ru(s)": [2.31], "O6–Ru(s)": [2.09]}, "own_bonds_Å": {"C1–C2": 1.44, "C2–H3": 1.09, "C2–C4": 1.43, "C4–H5": 1.11, "C4–O6": 1.27}, "bader_charge_e": -0.81, "bader_charges_e": {"C1": -0.51, "C2": -0.11, "H3": 0.05, "C4": 0.79, "H5": 0.06, "O6": -1.09}, "work_function_eV": {"clean": 5.3, "with_it": 4.83}, "d_band_centre_of_the_bonded_atoms_when_clean_eV": -1.46, "largest_move_of_a_slab_atom_Å": 0.12, "wavenumbers_cm-1": "105 175 205 261 342 381 476 502 753 817 915 994 1159 1313 1341 1449 2939 3044", "poses_and_their_eV_above_it_on_the_structures_mesh": [["C to 3 Ru; C to 1 Ru; O to 1 Ru", 0.0], ["C to 3 Ru; C to 1 Ru; C to 2 Ru; H to 1 Ru; O to 1 Ru", 0.22], ["C to 3 Ru; O to 1 Ru", 0.32]], "structure_Å": "C1 0.00 0.00 1.21; C2 -0.07 1.01 2.24; H3 0.80 1.17 2.88; C4 -1.28 1.60 2.71; H5 -1.24 2.11 3.68; O6 -2.42 1.61 2.14; Ru(s) 1.47 -0.78 0.08; Ru(s) 0.07 1.69 0.04; Ru(s) -1.39 -0.81 0.05; Ru(s) -2.67 1.61 0.06"}, "run_times": ["a search for a fragment's poses with the learned potential PET-MAD (70 atoms): 277 s on 16 vCPUs (AMD EPYC).", "relaxations with a learned potential, and not DFT (70 atoms): 19 s on one shared H100.", "rev-vdW-DF2 relaxation of a slab, 6 runs (64 to 70 atoms): 29 to 166 s each on 16 vCPUs (AMD EPYC).", "rev-vdW-DF2 single point on a slab, with a search for lower electronic states, 3 runs (64 to 70 atoms): 16 to 310 s each on 16 vCPUs (AMD EPYC).", "r²SCAN+rVV10 single point on a slab, with a search for lower electronic states, 2 runs (64 to 70 atoms): 130 to 142 s each on 16 vCPUs (AMD EPYC).", "optB88-vdW single point on a slab, with a search for lower electronic states, 2 runs (64 to 70 atoms): 32 to 48 s each on 16 vCPUs (AMD EPYC).", "RPBE single point on a slab, with a search for lower electronic states, 2 runs (64 to 70 atoms): 24 to 47 s each on 16 vCPUs (AMD EPYC).", "rev-vdW-DF2 force constants of an adsorbate by finite differences in the DFT code (70 atoms): 351 s on 16 vCPUs (AMD EPYC)."]}